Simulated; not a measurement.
{"formula": "Y2RuGa3", "space_group": "R-3m", "property": "relaxed structure and formation energy", "method": {"name": "r²SCAN", "program": "dft", "known_error": "On alloys and other crystals with few anions or none in our tests, it missed measured formation enthalpies by 0.05 eV per atom and volumes by 1.5% on average. Its competing phases and elements may have used any of our builds. Put on one zero, their energies agreed within 0.13 meV per atom in nine of ten, but about one magnetic run in fifty ended in another state."}, "notes": ["A learned potential took the relaxation's first steps, and DFT finished it. No distortion of lower symmetry was looked for, except any that an order of spins or orbitals brings, so the crystal may be unstable against one.", "The hull is built from a list of measured and predicted phases of these elements, in the same method. Most of those were relaxed by a learned potential and then loosely by DFT, which in a few left the potential's cell as it was.", "In our tests the cohesive energies of 22 transition metals missed by 0.4 eV per atom on average, and a compound carries its elements' errors in proportion.", "The states at the Fermi level are averaged over about 0.1 eV.", "The formation energy is relative to hcp Y (ferromagnetic in r²SCAN, unlike the real metal; the moments lower that metal by about 40 meV per Y atom), hcp Ru and α-Ga."], "values": {"formation_energy_eV_per_atom": -0.643, "energy_above_hull_meV_per_atom": 67, "cohesive_energy_eV_per_atom": 4.49, "band_gap_eV": 0.0, "states_at_fermi_level_per_eV_per_atom": 0.6, "unenhanced_sommerfeld_coefficient_mJ_per_K2_per_mol_of_atoms": 1.41, "density_g_per_cm3": 7.29, "volume_Å3_per_atom": 18.52, "magnetic_order": "none", "dimensions_of_bonding": 3, "is_polar": false, "nearest_neighbours_Å": {"Ru–Ga": 2.68, "Y–Ga": 3.13}, "neighbours": {"Y": "9 Ga (3 at 3.13 and 6 at 3.18 Å), 3 Ru at 3.18 Å and 4 Y (3 at 3.30 and 1 at 3.31 Å)", "Ru": "6 Ga at 2.68 Å and 6 Y at 3.18 Å [icosahedron]", "Ga": "2 Ru at 2.68 Å, 4 Ga at 2.71 Å and 6 Y (2 at 3.13 and 4 at 3.18 Å) [icosahedron]"}, "lowest_mixture_of_other_formulas": [{"formula": "YGa2", "space_group": "P6/mmm", "share_of_atoms": 0.5, "formation_energy_eV_per_atom": -0.773, "structure_is_from": "the Materials Project"}, {"formula": "YRuGa", "space_group": "Pnma", "share_of_atoms": 0.5, "formation_energy_eV_per_atom": -0.606, "structure_is_from": "OQMD"}], "energy_above_that_mixture_meV_per_atom": 47}, "structure": {"cell": {"a": 5.425, "c": 13.077}, "sites": [["Y", "6c", 0, 0, 0.3735], ["Ru", "3a", 0, 0, 0], ["Ga", "9d", 0.5, 0, 0.5]], "relaxed_in": "r²SCAN", "before_relaxation": {"source": "a calculated one from the Alexandria database", "space_group": "R-3m", "cell": {"a": 5.472, "c": 13.139}, "sites": [["Y", "6c", 0, 0, 0.3732], ["Ru", "3a", 0, 0, 0], ["Ga", "9d", 0.5, 0, 0.5]]}}, "notes_on_the_results": {"notes": ["The crystal lies 67 meV per atom above another structure of this formula, one from Alexandria in space group P6_3/mmc. That structure has a formation energy of −0.711 eV per atom and 18.6 Å³ per atom, and is listed with 12 atoms in its primitive cell. On its own mesh of k-points, that structure's gap is zero in r²SCAN.", "No lower state came from starting with parallel or opposed spins."]}, "run_times": {"relaxation_and_ground_state": ["The learned potential PET-MAD, first guess at the structure, which DFT may not use (6 atoms): 13 s on 4 vCPUs (AMD EPYC).", "r²SCAN single point, 9 runs: from 7 s (6 atoms, 7×7×7 k-mesh, light settings) to 24 s (12 atoms, 200 k-points, spin-polarised, light settings) on 4 vCPUs (Intel Xeon), summing to 2.0 min.", "r²SCAN single point, 2 runs (12 atoms, spin-polarised, light settings): 12 s (216 k-points) and 14 s (200 k-points) on 16 vCPUs (Intel Xeon).", "r²SCAN relaxation (6 atoms, 7×7×7 k-mesh, 5 steps): 15 s on 4 vCPUs (Intel Xeon).", "r²SCAN single point with band energies (6 atoms, 432 k-points, bands at 189 k-points): 29 s on 4 vCPUs (Intel Xeon).", "Together these used 19 vCPU-minutes."]}}